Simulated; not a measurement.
{"formula": "Hg4BeSe5", "space_group": "I-4", "property": "point defect", "of": {"defect": "Li on Hg's site"}, "method": {"name": "r²SCAN+rVV10 supercell at one k-point, searched from several starting structures in PBEsol, corrected for its size, and set against HSE06's band edges", "program": "VASP 6.6.1, with our DFT code for the band edges and the permittivity, and pydefect 0.10.1 for the correction", "known_error": "Twenty-four acceptors' levels were 0.26 eV from measured ones on average, and mostly too deep; formation energies were 0.5 eV off for Schottky and Frenkel pairs, nearly all in halides, and a like calculation of neutral oxygen vacancies was 0.8 eV off."}, "notes": ["Only the nearest neighbours are listed, so longer bonds may be left out.", "The remaining notes are on the crystal's structure and ground state.", "With spin–orbit coupling a gap in r²SCAN+rVV10 is usually too narrow, so it needn't be nearer the real one than the gap without."], "caution": "Some of these results are doubtful; see the notes after them.", "values": {"host_band_gap_eV": 0.62, "stable_charges": [0, -1], "transition_levels": [{"charges": "0/-1", "above_valence_band_eV": 0.01, "below_conduction_band_eV": 0.6, "kind": "shallow acceptor"}], "formation_energy_with_fermi_level_at_valence_band_top_eV": {"+1": 1.05, "0": 0.55, "-1": 0.56}, "formation_energy_with_fermi_level_in_mid_gap_eV": 0.26, "growth_for_these_energies": {"favours_the_defect": "most", "chemical_potentials_from_elements_at_0_K_eV": {"Li": -2.13, "Hg": -0.51}, "in_equilibrium_with": ["the phases into which the crystal would decompose, in its place", "elemental Se", "solid HgSe from the Materials Project", "solid Li₂Se from the Materials Project"]}}, "structure": {"cell": {"a": 9.336, "c": 5.957}, "sites": [["Hg", "8g", 0.1011, 0.2874, 0.4983], ["Be", "2a", 0, 0, 0], ["Se", "2c", 0, 0.5, 0.25], ["Se", "8g", 0.0843, 0.8201, 0.789]], "relaxed_in": "r²SCAN+rVV10", "starting_structure": "a calculated one, made by putting other elements into a structure from the Materials Project or the Crystallography Open Database and relaxing it with the learned potential PET-OMat"}, "ground_state": {"method": "r²SCAN+rVV10", "program": "our DFT code", "energy_above_hull_meV_per_atom": 35, "magnetic_order": "none"}, "notes_on_the_results": {"notes": ["Charges from +1 to −1 were calculated, in a supercell of 50 atoms whose images lie 11.1 Å apart. There, at one mean-value k-point, away from Γ, VASP relaxed ten defect structures with PBEsol, and then, with r²SCAN+rVV10, the best at each charge that the defect held. A relaxation stops, often at its first step in the second functional, once it is predicted to gain under 4 meV more in the first or 8 meV in the second, and that gain is counted. One that runs out of steps may have up to 50 meV left. The size correction (after Kumagai and Oba) uses a static permittivity of 18.8 to 20.0 by axis, from our DFT code's perturbation theory with r²SCAN. That functional gives this crystal a direct gap of only 0.16 eV, so the permittivity is a rough one, from a coarse k-mesh that avoids the points of high symmetry.", "Aligned by the mean electrostatic potential, HSE06's valence-band top lies 0.24 eV below r²SCAN+rVV10's, and its conduction-band bottom 0.25 eV above r²SCAN+rVV10's, whose gap is 0.12 eV with the supercell's settings. Spin–orbit coupling is left out, and may narrow that gap by up to a few tenths of an eV. Unless it is said below, a deep level stays put while those edges move, so its depth changes by that edge's shift.", "The level (0/−1) is shallow: no deeper state of its hole was found by a search that began in PBEsol, and a hydrogen-like model with a calculated band mass of 0.39 free-electron masses binds it by roughly 0.014 eV. No positive state was found to be stable in the gap (though the crossing (+1/−1) lies only 0.25 eV inside the valence band).", "At a charge of −1, it has 4 Se at 2.50 to 2.54 Å, where Hg had 4 Se at 2.65 to 2.69 Å.", "At a charge of +1 it or the atoms near it can rearrange, but the best such structure that was found misses being stable by 0.50 eV where it comes nearest: it has 4 Se at 2.40 to 2.61 Å, where Hg had 4 Se at 2.65 to 2.69 Å, and lies 0.6 Å off the site, and one Se atom has moved 1.2 Å off its site, and two Se have formed a bond of 2.40 Å.", "These energies put the crystal 35 meV per atom above its competing phases of other formulas, so it is taken as level with them, which narrows the chemical potentials' range or fixes them.", "With the Fermi level less than 0.05 eV below the conduction-band bottom its energy is below zero, so it would form until it had pushed the Fermi level back.", "The remaining notes are on the crystal's structure and ground state.", "In r²SCAN+rVV10, a gap as narrow as this crystal's is often half the real one, or less."]}, "run_times": {"this_property": ["Our DFT code, r²SCAN single point, 2 runs (10 atoms): 8 s (32 k-points) and 15 s (160 k-points) on 4 vCPUs (AMD EPYC).", "Our DFT code, r²SCAN single point with band energies (10 atoms, 96 k-points, bands at 91 k-points): 10 s on 16 vCPUs (AMD EPYC).", "Our DFT code, r²SCAN single point with band energies, 2 runs (10 atoms, 96 k-points, bands at 3 k-points): 10 s each on 4 vCPUs (AMD EPYC).", "Our DFT code, HSE06 single point (10 atoms, 81 k-points): 86 s on 16 vCPUs (Intel Xeon).", "Our DFT code, HSE06 single point with band energies (10 atoms, 81 k-points, bands at 3 k-points): 81 s on 16 vCPUs (AMD EPYC).", "Our DFT code, r²SCAN single point with band energies (10 atoms, 81 k-points, bands at 4 k-points): 15 s on 4 vCPUs (Intel Xeon 6975P-C).", "Our DFT code, r²SCAN DFPT permittivity and Born charges with their ground state (10 atoms, 45 k-points): 12 min on 4 vCPUs (Intel Xeon 6975P-C).", "Our DFT code, r²SCAN DFPT Γ-point phonons with their ground state (10 atoms, 45 k-points): 93 min on 4 vCPUs (AMD EPYC).", "pydefect, finite-size charge corrections, 9 runs: 2 to 3 s each on 4 vCPUs, summing to 22 s.", "Its runs, timed or not, include those on the perfect crystal, and any on an element, but not those behind its hull of competing phases."]}}